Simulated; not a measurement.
{"material": "amorphous SiO₂/largely crystalline HfO₂ with an oxide layer of 50% La and 50% Th", "family": "dipole layers between amorphous silica and largely crystalline hafnia", "design": {"dopant": "Th", "codopant": "La", "share": 50}, "added_cations_1e14_per_cm2": {"La": 3.63, "Th": 3.63}, "method": "Learned potentials made this structure. NEP89 quenched the two films, and PET-MAD relaxed them, and then, with every mass set to 25 u, melted the middle of the stack at 5000 K, held it at 3200 K for 4.5 ps, cooled it to 1400 K in 9 ps and then to 100 K, and relaxed it. r²SCAN at 500 eV (PAW, Γ point, dipole correction) then relaxed it for up to 12 steps, towards 0.12 eV/Å. Atoms tagged 0 stayed where the potentials put them, and those tagged 2 moved as one body. The undoped stacks' and crystalline oxides' values were calculated beforehand in the DFT code, with the same PAW files. A threshold shift is the vacuum step of a blank, which is the same stack with a layer of HfO₂, less this stack's.", "check_against_measurements": "This method missed its check: for six elements, differences between mean shifts were 0.32 V off, where 0.25 was allowed and predicting no change gives 0.44. That supports a large change's direction, and not its size. The other quantities are unchecked. No measured shift was compared for Th.", "limits": "There is no silicon channel, gate metal or fixed charge, and the layer was put at the interface by hand. The potentials have no explicit long-range electrostatics. PET-MAD's energies favour large dipoles more than r²SCAN's do, so it probably exaggerates differences between layers. The slab's free faces can set its gap. The melt's height is fixed by an assumed volume for each oxide, which the added thickness mostly repeats.", "note": "This is one small glass. Its step scatters from glass to glass by 0.6 to 1.2 V, depending on the layer, so only the mean of many is a prediction. A state's shares are as the DFT code divides it among the atoms, and another division would give other shares.", "zero_of_the_shifts": "The blank only adds HfO₂ to HfO₂, which should shift nothing, yet its vacuum step lies 0.26 ± 0.05 V from that of the stack with no layer, for an unknown cause. So the zero of these shifts is unsure by about that much, and those from the blank were mostly more negative than the measured ones.", "threshold_shift_of_all_cells_V": {"mean": -0.472, "standard_error": 0.069, "cells": 128, "mean_from_the_stack_with_no_layer": -0.207}, "r2SCAN": {"vacuum_step_hafnia_less_silica_eV": -0.793, "slab_gap_eV": 4.211, "highest_filled_state_shares": {"O": 0.93, "Si": 0.02, "Hf": 0.01, "La": 0.04, "Th": 0.0}, "lowest_empty_state_shares": {"O": 0.4, "Si": 0.0, "Hf": 0.59, "La": 0.0, "Th": 0.01}, "threshold_shift_V": 0.246, "largest_force_left_eV_per_angstrom": 0.131, "dopants": {"La": {"effective_coordination_number": 5.37, "oxygen_bond_angstrom": 2.451, "share_of_its_oxygens_on_Si": 0.42, "share_of_its_oxygens_on_Hf": 0.58}, "Th": {"effective_coordination_number": 5.75, "oxygen_bond_angstrom": 2.347, "share_of_its_oxygens_on_Si": 0.4, "share_of_its_oxygens_on_Hf": 0.64}}, "Si_O_Si_bridges": 41, "oxygens_on_one_Si": 14, "O_O_bonds": 0}, "structure_from_the_learned_potentials": {"cell_angstrom": [10.5, 10.5, 30.0], "elements": "O O Si Si O O O O O Si O O O Si Si Si O O Si O Si O O Si O Si O Si O O O O O O O Si Si O Si O Si Si Si O O O Si Si O Si O O O O Si O O Si O O O O O O Si O O O O O Si O Hf O O O O Hf Hf Hf O O O O O Hf O Hf O Hf O O O O Hf Hf O O Hf O O O Hf Hf Hf O O O O Hf O O Hf O O Hf Hf O O O O O O O O Hf O Hf O O O O Hf O O O Hf Hf O Hf O O Hf O O O O La O La O La La Th O O O O O O Th O Th O Th O", "tags": "0101110001010011111010110011101101100000001000010100000110111011010100112212122211112121211122221212111212221122211211221221111211121221222112121111111111111111111111", "positions_angstrom": [[4.548, 9.423, 6.52], [9.826, 3.464, 9.595], [1.286, 8.733, 9.129], [0.254, 2.183, 10.035], [2.011, 1.837, 19.045], [4.046, 1.831, 11.404], [8.358, 1.677, 8.69], [8.595, 7.397, 7.984], [8.01, 4.345, 7.796], [4.084, 5.42, 10.274], [7.079, 8.586, 6.031], [9.927, 0.985, 10.722], [4.397, 6.359, 8.907], [4.321, 5.8, 7.411], [4.003, 6.778, 13.025], [7.135, 0.424, 14.524], [9.158, 8.97, 10.183], [8.148, 5.647, 12.921], [9.536, 5.998, 12.135], [0.946, 1.65, 8.672], [9.376, 7.497, 9.464], [2.76, 8.645, 8.442], [5.936, 1.385, 9.92], [7.444, 4.82, 14.144], [8.089, 6.135, 5.804], [7.242, 4.876, 6.451], [4.63, 8.196, 13.448], [4.562, 2.379, 9.987], [7.394, 10.014, 15.871], [6.336, 0.711, 5.548], [2.396, 7.022, 12.805], [2.526, 5.028, 10.59], [6.229, 2.314, 7.588], [8.078, 2.357, 16.484], [2.535, 3.821, 13.018], [0.662, 1.818, 7.062], [0.393, 9.435, 6.454], [3.767, 2.085, 8.522], [6.037, 2.273, 5.99], [2.039, 2.406, 6.486], [8.977, 3.139, 8.259], [6.831, 1.205, 8.588], [10.18, 9.916, 11.052], [0.237, 0.528, 6.156], [6.647, 10.227, 7.967], [4.456, 2.57, 5.849], [3.451, 2.866, 7.105], [1.189, 7.144, 13.897], [1.895, 8.942, 6.013], [1.663, 4.183, 11.72], [9.952, 2.892, 6.977], [6.951, 3.549, 5.479], [3.434, 4.455, 7.387], [9.718, 8.455, 5.861], [8.378, 7.651, 6.396], [4.871, 3.993, 10.053], [1.327, 2.702, 11.096], [3.227, 8.516, 6.868], [6.959, 5.539, 15.545], [0.187, 4.846, 11.981], [3.496, 0.169, 13.52], [3.613, 6.975, 6.54], [6.651, 10.193, 13.174], [4.596, 6.302, 11.55], [6.135, 9.835, 6.47], [8.996, 6.436, 10.637], [0.512, 7.299, 9.306], [10.289, 7.115, 13.051], [0.296, 9.447, 8.068], [5.799, 5.492, 6.845], [9.028, 2.5, 15.18], [1.244, 9.563, 10.509], [1.441, 0.187, 22.992], [5.276, 8.941, 22.512], [10.136, 1.73, 18.254], [0.073, 0.19, 24.464], [1.968, 3.732, 17.277], [9.278, 1.936, 24.092], [1.44, 7.187, 22.99], [9.278, 8.935, 24.094], [9.074, 7.102, 20.146], [6.624, 0.235, 20.928], [9.35, 9.022, 18.108], [0.11, 2.582, 15.523], [5.321, 7.19, 24.471], [1.425, 1.639, 16.951], [8.133, 0.186, 24.52], [2.441, 3.849, 19.247], [2.553, 1.937, 22.708], [10.049, 5.358, 20.477], [6.076, 5.431, 18.37], [2.754, 1.754, 15.444], [0.074, 7.189, 24.465], [8.133, 3.687, 24.519], [4.026, 8.935, 24.096], [6.69, 7.187, 22.997], [1.377, 8.526, 14.788], [0.026, 5.442, 22.507], [2.611, 10.359, 19.369], [7.801, 1.937, 22.708], [4.238, 5.662, 14.194], [1.241, 0.136, 20.86], [5.402, 5.31, 20.29], [1.441, 3.687, 22.991], [5.563, 9.096, 20.275], [8.132, 7.186, 24.521], [5.322, 0.188, 24.469], [7.802, 5.438, 22.708], [0.874, 5.438, 18.932], [5.67, 1.996, 20.366], [7.804, 8.936, 22.708], [5.322, 3.688, 24.471], [4.025, 5.436, 24.097], [8.612, 4.936, 17.621], [1.266, 3.682, 20.854], [4.026, 1.935, 24.098], [0.598, 8.686, 16.813], [6.137, 7.158, 20.77], [0.026, 8.941, 22.508], [5.275, 5.441, 22.513], [4.223, 3.405, 20.046], [0.073, 3.688, 24.463], [2.88, 3.688, 24.519], [9.85, 7.18, 16.4], [3.657, 8.512, 19.7], [10.43, 1.902, 20.265], [6.57, 3.802, 20.905], [6.69, 0.186, 22.997], [4.41, 0.453, 19.863], [9.283, 3.56, 20.319], [6.638, 2.256, 18.614], [2.881, 0.186, 24.519], [2.231, 7.132, 19.224], [0.026, 1.942, 22.506], [2.554, 8.937, 22.704], [9.217, 0.211, 20.232], [9.277, 5.436, 24.093], [6.689, 3.687, 22.997], [5.274, 1.942, 22.513], [6.888, 3.854, 17.293], [6.644, 9.192, 18.65], [2.88, 7.186, 24.518], [10.07, 8.862, 20.308], [2.553, 5.437, 22.706], [0.27, 0.059, 16.124], [8.514, 1.325, 14.2], [2.15, 7.205, 17.215], [1.142, 0.415, 13.868], [5.756, 1.246, 14.962], [7.645, 7.311, 17.402], [1.104, 8.872, 18.931], [4.848, 10.025, 11.883], [4.394, 9.768, 15.519], [0.091, 5.03, 16.52], [1.101, 7.184, 20.9], [3.587, 5.659, 19.255], [1.305, 5.862, 14.888], [5.055, 3.799, 16.348], [10.221, 9.789, 12.62], [8.83, 4.031, 14.674], [4.293, 2.874, 14.056], [6.328, 3.79, 13.626], [4.248, 5.896, 16.409], [2.587, 10.339, 17.352], [8.178, 0.432, 17.978], [5.242, 7.737, 16.518]]}, "structure_after_r2SCAN": {"cell_angstrom": [10.5, 10.5, 30.0], "elements": "O O Si Si O O O O O Si O O O Si Si Si O O Si O Si O O Si O Si O Si O O O O O O O Si Si O Si O Si Si Si O O O Si Si O Si O O O O Si O O Si O O O O O O Si O O O O O Si O Hf O O O O Hf Hf Hf O O O O O Hf O Hf O Hf O O O O Hf Hf O O Hf O O O Hf Hf Hf O O O O Hf O O Hf O O Hf Hf O O O O O O O O Hf O Hf O O O O Hf O O O Hf Hf O Hf O O Hf O O O O La O La O La La Th O O O O O O Th O Th O Th O", "tags": "0101110001010011111010110011101101100000001000010100000110111011010100112212122211112121211122221212111212221122211211221221111211121221222112121111111111111111111111", "positions_angstrom": [[4.548, 9.423, 6.52], [9.828, 3.449, 9.593], [1.286, 8.733, 9.129], [0.221, 2.149, 10.028], [2.046, 1.92, 18.61], [4.096, 1.978, 11.417], [8.358, 1.677, 8.69], [8.595, 7.397, 7.984], [8.01, 4.345, 7.796], [4.136, 5.388, 10.235], [7.079, 8.586, 6.031], [9.888, 0.953, 10.694], [4.397, 6.359, 8.907], [4.321, 5.8, 7.411], [4.153, 6.844, 12.878], [7.326, 0.363, 13.999], [9.112, 8.918, 10.184], [8.238, 5.937, 12.826], [9.61, 6.06, 11.958], [0.946, 1.65, 8.672], [9.378, 7.48, 9.428], [2.76, 8.645, 8.442], [5.927, 1.389, 9.906], [7.515, 4.965, 13.9], [8.089, 6.135, 5.804], [7.242, 4.876, 6.451], [4.89, 8.203, 13.296], [4.58, 2.417, 9.958], [7.49, 10.141, 15.462], [6.336, 0.711, 5.548], [2.587, 7.189, 12.553], [2.59, 4.941, 10.566], [6.229, 2.314, 7.588], [8.09, 2.476, 16.078], [2.473, 3.782, 13.009], [0.662, 1.818, 7.062], [0.393, 9.435, 6.454], [3.767, 2.085, 8.522], [6.037, 2.273, 5.99], [2.039, 2.406, 6.486], [8.977, 3.139, 8.259], [6.831, 1.205, 8.588], [10.106, 9.875, 11.062], [0.237, 0.528, 6.156], [6.647, 10.227, 7.967], [4.456, 2.57, 5.849], [3.451, 2.866, 7.105], [1.307, 7.305, 13.556], [1.895, 8.942, 6.013], [1.66, 4.152, 11.688], [9.952, 2.892, 6.977], [6.951, 3.549, 5.479], [3.434, 4.455, 7.387], [9.718, 8.455, 5.861], [8.378, 7.651, 6.396], [4.962, 4.003, 9.935], [1.293, 2.636, 11.12], [3.227, 8.516, 6.868], [7.02, 5.601, 15.325], [0.189, 4.83, 11.894], [3.347, -0.068, 13.176], [3.613, 6.975, 6.54], [7.172, 10.038, 12.637], [4.738, 6.23, 11.47], [6.135, 9.835, 6.47], [8.985, 6.321, 10.466], [0.512, 7.299, 9.306], [10.483, 7.267, 12.594], [0.296, 9.447, 8.068], [5.799, 5.492, 6.845], [9.08, 2.604, 14.801], [1.182, 9.564, 10.503], [1.344, 0.292, 22.586], [5.178, 9.046, 22.107], [10.138, 1.882, 17.879], [-0.025, 0.296, 24.059], [2.051, 3.863, 16.863], [9.18, 2.042, 23.686], [1.343, 7.292, 22.585], [9.18, 9.04, 23.689], [8.998, 7.201, 19.702], [6.552, 0.333, 20.54], [9.338, 9.136, 17.739], [0.166, 2.684, 15.145], [5.224, 7.295, 24.065], [1.454, 1.719, 16.549], [8.035, 0.292, 24.114], [2.404, 3.92, 18.864], [2.455, 2.042, 22.302], [9.969, 5.454, 20.04], [6.049, 5.522, 18.012], [2.899, 1.71, 15.144], [-0.024, 7.295, 24.059], [8.035, 3.792, 24.113], [3.928, 9.041, 23.69], [6.592, 7.292, 22.591], [1.489, 8.63, 14.509], [-0.072, 5.548, 22.102], [2.566, 10.442, 18.998], [7.703, 2.042, 22.303], [4.253, 5.695, 14.029], [1.188, 0.26, 20.463], [5.348, 5.411, 19.917], [1.343, 3.792, 22.585], [5.523, 9.204, 19.847], [8.035, 7.291, 24.116], [5.224, 0.294, 24.064], [7.704, 5.543, 22.302], [0.863, 5.505, 18.556], [5.634, 2.086, 19.947], [7.706, 9.041, 22.303], [5.224, 3.794, 24.065], [3.927, 5.542, 23.691], [8.686, 5.058, 17.376], [1.205, 3.756, 20.455], [3.928, 2.041, 23.692], [0.61, 8.835, 16.422], [6.083, 7.266, 20.379], [-0.071, 9.046, 22.102], [5.177, 5.547, 22.108], [4.189, 3.5, 19.637], [-0.025, 3.793, 24.057], [2.783, 3.793, 24.113], [9.866, 7.293, 16.027], [3.597, 8.606, 19.36], [10.357, 2.006, 19.881], [6.507, 3.902, 20.511], [6.593, 0.291, 22.592], [4.396, 0.549, 19.373], [9.209, 3.654, 19.968], [6.676, 2.334, 18.24], [2.783, 0.292, 24.114], [2.173, 7.23, 18.869], [-0.072, 2.047, 22.1], [2.457, 9.042, 22.299], [9.162, 0.325, 19.824], [9.18, 5.542, 23.687], [6.592, 3.792, 22.591], [5.177, 2.047, 22.107], [6.987, 3.973, 16.992], [6.629, 9.321, 18.247], [2.782, 7.292, 24.112], [9.997, 8.958, 19.892], [2.455, 5.542, 22.301], [0.251, 0.199, 15.757], [8.57, 1.474, 13.782], [2.12, 7.237, 16.871], [1.248, 0.705, 13.388], [5.782, 1.051, 14.1], [7.657, 7.426, 17.048], [1.064, 8.954, 18.566], [5.106, 10.115, 11.811], [4.231, 9.784, 15.223], [0.159, 5.187, 16.155], [0.992, 7.273, 20.508], [3.554, 5.762, 18.888], [1.305, 5.983, 14.494], [5.15, 3.8, 16.01], [10.179, 9.838, 12.627], [8.909, 4.153, 14.349], [4.44, 3.01, 13.832], [6.437, 3.948, 13.304], [4.237, 5.924, 16.255], [2.488, 10.326, 16.988], [8.194, 0.537, 17.549], [5.148, 7.808, 16.268]]}, "run_times": ["melt and quench of 2 cells with the learned potential PET-MAD, 64 runs (166 atoms): 2,621 to 6,286 s each on 4 vCPUs (AMD EPYC, Intel Xeon).", "r²SCAN relaxation, 128 runs (166 atoms): 142 to 2,035 s each on 16 vCPUs (AMD EPYC, Intel Xeon).", "HSE06 single point, 4 runs (166 atoms): 445 to 639 s each on 16 vCPUs (AMD EPYC)."]}